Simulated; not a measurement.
{"formula": "Fe3S8", "space_group": "R-3", "property": "plasma frequency and Fermi velocity", "method": {"name": "r²SCAN", "program": "The DFT code and BoltzTraP2 26.3.1", "known_error": "In our tests on 28 metals, its plasma frequencies missed the measured ones by 13% in the median and were mostly too high, most of all in the magnets Fe and FeSn, at 1.7 and 2.6 times the measured."}, "notes": ["BoltzTraP2 interpolated the bands from 586 irreducible k-points. The sums over the Fermi surface are at 300 K, without spin–orbit coupling. The plasma frequency is Drude's, unscreened. All electrons are taken to have one mean free path λ, which isn't calculated. Correlations that make electrons heavier are left out.", "These are the figures of the magnetic order that is given, and can change much with that order.", "The remaining notes are on the crystal's structure and ground state.", "Without a U, r²SCAN can turn an insulating sulfide or selenide with moments into a metal, as r²SCAN did GaV₄S₈ in our tests, though most such metals had no gap in HSE06 either.", "r²SCAN can give a metal moments that are too large, or that the real one lacks, and can choose the wrong order."], "caution": "Some of these results are doubtful; see the notes after them.", "structure": {"cell": {"a": 7.786, "c": 9.434}, "sites": [["Fe", "9d", 0.5, 0, 0.5], ["S", "6c", 0, 0, 0.115], ["S", "18f", 0.0204, 0.2726, 0.3654]], "relaxed_in": "r²SCAN", "starting_structure": "a calculated one from the Alexandria database"}, "values": {"plasma_frequency_eV": 0.89, "rms_fermi_velocity_1e5_m_per_s": 2.01, "resistivity_times_mean_free_path_1e-16_ohm_m2": 128, "lowest_plasma_frequency_eV": 0.81, "highest_plasma_frequency_eV": 1.05, "resistivity_times_mean_free_path_along_best_axis_1e-16_ohm_m2": 91.0, "resistivity_times_mean_free_path_along_worst_axis_1e-16_ohm_m2": 162, "spin_polarisation_of_current_percent": -100}, "ground_state": {"method": "r²SCAN", "program": "dft", "energy_above_hull_meV_per_atom": 77, "magnetic_order": "ferromagnetic"}, "notes_on_the_results": {"notes": ["The plasma frequency is 0.81 eV in the ab plane and 1.05 along c, with a root mean square of 0.89.", "The resistivity times λ is 162 × 10⁻¹⁶ Ω m² in the ab plane and 91.0 along c, with a harmonic mean of 128.", "The mean plasma frequency is 0.00 eV for the majority spin and 0.89 eV for the minority spin, which add in squares. In these sums the two spins have 0.00 and 0.11 states per eV and atom. With one relaxation time, the current's spin polarisation is 100%, in favour of the minority spin.", "In this method it has few carriers, whose number rests on a slight overlap of the bands, so these figures are only rough."]}, "run_times": {"this_property": ["r²SCAN single point with band energies, 5 runs (11 atoms, 800 k-points, spin-polarised): from 20 s (bands at 78 k-points) to 42 s (bands at 586 k-points) on 16 vCPUs (AMD EPYC), summing to 2.5 min.", "BoltzTraP2, band interpolation and Boltzmann transport, 3 runs (11 atoms, 5 bands): from 2 s (232 irreducible k-points) to 3 s (586 irreducible k-points) on 4 vCPUs (AMD EPYC), summing to 8 s.", "Together these used 41 vCPU-minutes."]}}